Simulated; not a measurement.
{"formula": "Ba2TeBr2F", "space_group": "Ibam", "property": "magnetic ground state among collinear orders", "method": {"name": "r²SCAN+rVV10", "program": "dft", "known_error": "On oxides and halides that come out as metals without a U in our tests, it told rightly whether a magnet has a net moment or is an antiferromagnet in 25 of 44, and gave moments to 32 of 38 that have no magnetic order. Its competing phases and elements may have used any of our builds. Put on one zero, their energies agreed within 0.13 meV per atom in nine of ten, but about one magnetic run in fifty ended in another state."}, "notes": ["The moments are spins alone, and a site's is that within a sphere whose radius is about 0.4 of its atom's shortest bond.", "The values with spin–orbit coupling rest on a further run, with no atom moved and the spins started along c. All the others leave it out.", "Without a U, r²SCAN+rVV10 can turn an insulating oxide or halide with moments into a metal.", "r²SCAN+rVV10 can give a metal moments that are too large, or that the real one lacks, and can choose the wrong order."], "caution": "Some of these results are doubtful; see the notes after them.", "values": {"magnetic_order": "ferromagnetic", "kind_of_order_is_decided_in_this_method": false, "net_moment_μB_per_formula_unit": 0.1, "magnetisation_T": 0.006, "site_moments_μB": {"Te": 0.06}, "spin_polarisation_at_fermi_level_percent": -52, "with_spin_orbit": {"net_spin_moment_μB_per_formula_unit": 0.16}, "without_it_on_the_same_k_points": {"net_spin_moment_μB_per_formula_unit": 0.17}, "list_of_orders": [{"order": "no moments", "energy_meV_per_magnetic_atom": -1.2}, {"order": "parallel spins", "energy_meV_per_magnetic_atom": 0}]}, "structure": {"cell": {"a": 8.772, "b": 14.473, "c": 6.155}, "sites": [["Ba", "8j", 0.1789, 0.394, 0], ["Te", "4a", 0, 0, 0.25], ["Br", "8j", 0.1642, 0.6881, 0], ["F", "4b", 0.5, 0, 0.25]], "relaxed_in": "r²SCAN+rVV10", "starting_structure": "a calculated one from the Alexandria database"}, "ground_state": {"method": "r²SCAN+rVV10", "program": "dft", "energy_above_hull_meV_per_atom": 64}, "notes_on_the_results": {"notes": ["By their coarse meshes of k-points, the list's energies can be several meV off.", "The polarisation is averaged over about 0.1 eV, and is negative since it favours the minority spin.", "The magnetic order is undecided, since no order with opposed spins was tried. The values are for parallel spins.", "This is the lowest state found from two collinear starts. The list's distances and energies, per Te, are from rougher runs with fewer k-points, on the structure relaxed from parallel spins. With the full k-points, and relaxed only where that promised a gain, the best other state lies 2.0 meV per Te higher."]}}